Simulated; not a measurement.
{"formula": "Ag2CdSiTeSe3", "space_group": "Cm", "property": "point defect", "of": {"defect": "interstitial H"}, "method": {"name": "r²SCAN+rVV10 supercell at one k-point, searched from several starting structures in PBEsol, corrected for its size, and set against HSE06's band edges", "program": "VASP 6.6.1, with our DFT code for the band edges and the permittivity, and pydefect 0.10.1 for the correction", "known_error": "Hydrogen's levels were 0.07 eV from measured ones on average in eight semiconductors; formation energies were 0.5 eV off for Schottky and Frenkel pairs, nearly all in halides, and a like calculation of neutral oxygen vacancies was 0.8 eV off."}, "notes": ["Charges from +1 to −1 were calculated, in a supercell of 48 atoms whose images lie 11.1 Å apart. There, at one mean-value k-point, away from Γ, VASP relaxed 14 defect structures with PBEsol, and then, with r²SCAN+rVV10, the best at each charge that the defect held. A relaxation stops, often at its first step in the second functional, once it is predicted to gain under 4 meV more in the first or 8 meV in the second, and that gain is counted. One that runs out of steps may have up to 50 meV left. The size correction (after Kumagai and Oba) uses a static permittivity of 9.7 to 11.2 by axis.", "H₂ is taken as no richer than at 1000 K and 1 bar, and all else is at 0 K.", "Only its likeliest places were calculated, so a lower one may have been missed. Only the nearest neighbours are listed, so longer bonds may be left out.", "The remaining notes are on the crystal's structure and ground state.", "r²SCAN+rVV10 puts Cu's and Ag's filled d levels too high, so such a compound's gap is typically 0.6 to 1.1 eV too narrow, and can close."], "structure": {"cell": {"a": 8.453, "b": 8.272, "c": 7.328, "beta": 124.04}, "sites": [["Ag", "4b", 0, 0.2284, 0], ["Cd", "2a", 0.4725, 0, 0.4823], ["Si", "2a", 0.965, 0, 0.4795], ["Te", "2a", 0.3234, 0, 0.7419], ["Se", "2a", 0.8543, 0, 0.7006], ["Se", "4b", 0.3675, 0.2787, 0.2518]], "relaxed_in": "r²SCAN+rVV10", "starting_structure": "a calculated one from the Open Quantum Materials Database"}, "values": {"host_band_gap_eV": 1.21, "stable_charges": [1, -1], "transition_levels": [{"charges": "+1/-1", "above_valence_band_eV": 0.77, "below_conduction_band_eV": 0.44}], "formation_energy_with_fermi_level_at_valence_band_top_eV": {"+1": 0.96, "-1": 2.5}, "formation_energy_with_fermi_level_in_mid_gap_eV": 1.56, "growth_for_these_energies": {"favours_the_defect": "most", "chemical_potentials_from_elements_at_0_K_eV": {"H": -0.71}, "in_equilibrium_with": ["H₂ gas at 1000 K and 1 bar"]}}, "ground_state": {"method": "r²SCAN+rVV10", "program": "our DFT code", "energy_above_hull_meV_per_atom": 62, "magnetic_order": "none"}, "notes_on_the_results": {"notes": ["Aligned by the mean electrostatic potential, HSE06's valence-band top lies 0.34 eV below r²SCAN+rVV10's, and its conduction-band bottom 0.22 eV above r²SCAN+rVV10's, whose gap is 0.65 eV with the supercell's settings. These values leave out spin–orbit coupling, which hardly changes the ground state's gap. Unless it is said below, a deep level stays put while those edges move, so its depth changes by that edge's shift.", "The level (+1/−1) takes more than one electron at once (negative U), and there the charge 0 lies 0.42 eV higher by a hydrogen-like estimate.", "At a charge of +1, it has 1 Se at 1.54 Å, and one Ag atom has moved 0.8 Å away from it. At a charge of −1, it has 1 Si at 1.47 Å, and one Si atom has moved 1.0 Å towards it."]}, "run_times": {"this_property": ["Our DFT code, r²SCAN single point, 2 runs (8 atoms): 11 s (45 k-points) and 22 s (180 k-points) on 4 vCPUs (AMD EPYC).", "Our DFT code, r²SCAN single point with band energies (8 atoms, 120 k-points, bands at 195 k-points): 22 s on 16 vCPUs (AMD EPYC).", "Our DFT code, r²SCAN single point with band energies, 2 runs (8 atoms, 120 k-points, bands at 15 k-points): 28 to 32 s each on 4 vCPUs (Intel Xeon).", "Our DFT code, HSE06 single point with band energies (8 atoms, 75 k-points, bands at 1 k-point): 80 s on 16 vCPUs (AMD EPYC).", "Our DFT code, r²SCAN single point with band energies (8 atoms, 100 k-points, bands at 4 k-points): 17 s on 4 vCPUs (AMD EPYC).", "Our DFT code, r²SCAN DFPT Γ-point phonons, permittivity and Born charges with their ground state (8 atoms, 180 k-points, further k-points of its own for the field's response): 2.6 min on 16 vCPUs (AMD EPYC).", "pydefect, finite-size charge corrections, 17 runs: 2 to 3 s each on 4 vCPUs, summing to 43 s.", "Its runs, timed or not, include those on the perfect crystal, and any on an element, but not those behind its hull of competing phases."]}}